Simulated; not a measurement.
{"formula": "InGaAs2", "space_group": "R3m", "property": "Bader charges", "method": {"name": "r²SCAN+rVV10, with Bader's analysis of the density", "program": "our DFT code", "known_error": "In our tests on over 100 crystals, our DFT code's and VASP's mean charges of an element differed by 0.01 e in the median, and by about 0.3 e at most, in perchlorates, where our DFT code's match a calculation with all the electrons."}, "notes": ["Sites are numbered by element in the order of the structure's list, and are given only where an element's atoms differ by 0.05 e or more.", "A Bader charge is not an oxidation state: in a salt it's usually smaller, and in an alloy it also counts how the atoms share the space.", "Our own script averages the atoms' charges, and gives any maximum of the density on a bond between two like atoms of a non-metal or metalloid to those atoms."], "caution": "The crystal's structure or ground state is in some doubt; see the notes after the results.", "values": {"mean_charges_e": {"In": 0.82, "Ga": 0.76, "As": -0.79}, "charges_of_unlike_sites_e": {"As1": -0.76, "As2": -0.83}, "mean_basin_volumes_Å3": {"In": 22.4, "Ga": 17.6, "As": 30.6}}, "structure": {"cell": {"a": 4.147, "c": 20.384}, "sites": [["In", "3a", 0, 0, 0], ["Ga", "3a", 0, 0, 0.4995], ["As", "3a", 0, 0, 0.1291], ["As", "3a", 0, 0, 0.619]], "relaxed_in": "r²SCAN+rVV10", "starting_structure": "a calculated one from the Alexandria database"}, "ground_state": {"method": "r²SCAN+rVV10", "program": "our DFT code", "energy_above_hull_meV_per_atom": 34, "magnetic_order": "none"}, "notes_on_the_results": {"notes": ["The remaining notes are on the crystal's structure and ground state.", "Another structure of this formula, one from Alexandria in space group I-42d, lies 25 meV per atom below the crystal.", "In r²SCAN+rVV10, a gap as narrow as this crystal's is often half the real one, or less."]}, "run_times": {"this_property": ["Our DFT code, r²SCAN+rVV10 single point with Bader charges (4 atoms, 392 k-points): 13 s on 4 vCPUs (AMD EPYC)."]}}